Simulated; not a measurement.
{"formula": "ZnSiSb2", "space_group": "I-42d", "property": "point defect", "of": {"defect": "Zn on Si's site"}, "method": {"name": "r²SCAN+rVV10 supercell at one k-point, searched from several starting structures in PBEsol, corrected for its size, and set against HSE06's band edges", "program": "VASP 6.6.1, with our DFT code for the band edges and the permittivity, and pydefect 0.10.1 for the correction"}, "notes": ["Charges from 0 to −2 were calculated, in a supercell of 48 atoms whose images lie 11.2 Å apart. There, at one mean-value k-point, away from Γ, VASP relaxed nine defect structures with PBEsol, and then, with r²SCAN+rVV10, the best at each charge that the defect held. A relaxation stops, often at its first step in the second functional, once it is predicted to gain under 4 meV more in the first or 8 meV in the second, and that gain is counted. One that runs out of steps may have up to 50 meV left. The size correction (after Kumagai and Oba) uses a static permittivity of 14.8 to 15.1 by axis.", "The remaining notes are on the crystal's structure and ground state.", "Without spin–orbit coupling, a narrow gap in r²SCAN+rVV10 of a compound of Sb, Te, Hg or Tl can be too wide as well as too narrow.", "With spin–orbit coupling a gap in r²SCAN+rVV10 is usually too narrow, so it needn't be nearer the real one than the gap without."], "caution": "Some of these results are doubtful; see the notes after them.", "values": {"host_band_gap_eV": 1.18, "stable_charges": [0, -1, -2], "further_charges_may_be_stable": true, "transition_levels": [{"charges": "0/-1", "above_valence_band_eV": 0.07, "below_conduction_band_eV": 1.1, "kind": "probably a shallow acceptor"}, {"charges": "-1/-2", "above_valence_band_eV": 0.28, "below_conduction_band_eV": 0.9}], "formation_energy_with_fermi_level_at_valence_band_top_eV": {"0": 0.56, "-1": 0.64, "-2": 0.92}, "formation_energy_with_fermi_level_in_mid_gap_eV": -0.26, "growth_for_these_energies": {"favours_the_defect": "most", "chemical_potentials_from_elements_at_0_K_eV": {"Zn": -0.05, "Si": 0.0}, "in_equilibrium_with": ["the phases into which the crystal would decompose, in its place", "elemental Si", "solid ZnSb₂ (structure by analogy)", "solid ZnSb from the Materials Project"]}, "opposite_growth": {"chemical_potentials_from_elements_at_0_K_eV": {"Zn": -0.17, "Si": 0.0}, "in_equilibrium_with": ["the phases into which the crystal would decompose, in its place", "elemental Sb", "elemental Si", "solid ZnSb₂ (structure by analogy)"], "adds_to_formation_energy_eV": 0.12}, "unpaired_electrons": {"0": 0, "-1": 1, "-2": 0}}, "structure": {"cell": {"a": 6.038, "c": 11.898}, "sites": [["Zn", "4a", 0, 0, 0], ["Si", "4b", 0, 0, 0.5], ["Sb", "8d", 0.2541, 0.25, 0.125]], "relaxed_in": "r²SCAN+rVV10", "starting_structure": "a calculated one from the Alexandria database"}, "ground_state": {"method": "r²SCAN+rVV10", "program": "our DFT code", "energy_above_hull_meV_per_atom": 40, "magnetic_order": "none"}, "notes_on_the_results": {"notes": ["Aligned by the mean electrostatic potential, HSE06's valence-band top lies 0.19 eV below r²SCAN+rVV10's, and its conduction-band bottom 0.16 eV above r²SCAN+rVV10's, whose gap is 0.83 eV with the supercell's settings. These values leave out spin–orbit coupling, which narrows the ground state's gap by 0.19 eV. Unless it is said below, a deep level stays put while those edges move, so its depth changes by that edge's shift.", "At a charge of 0 and −1 the hole has a wide orbital made of the band's own states, so that hole's energy is counted from the valence-band top, and moves with it from r²SCAN to HSE06.", "At a charge of −2, it has 4 Sb at 2.57 Å, where Si had 4 Sb at 2.59 Å. At a charge of −1, with one unpaired electron, it has 4 Sb at 2.56 to 2.60 Å, where Si had 4 Sb at 2.59 Å. At a charge of 0, it has 4 Sb at 2.55 to 2.63 Å, where Si had 4 Sb at 2.59 Å.", "These energies put the crystal 40 meV per atom above its competing phases of other formulas, so it is taken as level with them, which narrows the chemical potentials' range or fixes them.", "The following capture's numbers are only for information, and aren't settled, since a carrier has a wide orbital, which so small a cell confines. At a charge of −1 the defect can capture an electron from the conduction-band bottom, which frees 0.90 eV. The atoms then move, by 1.1 amu^½ Å in mass-weighted distance, and give 0.05 eV to phonons, so the emission peaks at 0.84 eV. They relax too little within the cell for the phonons' energy to be told from noise, but by a classical estimate the band is 0.12 eV wide at half its height at 300 K. As it came, that energy is 27 meV, for a Huang–Rhys factor of 2.0, which is only for information. The two states' parabolas cross 3.3 eV up, which is the classical barrier to capture without light. Any error in HSE06's gap passes into these energies.", "No run was made at a positive charge, since the search stops where PBEsol shows no level of the defect's own for more holes, so such a state isn't ruled out.", "With the Fermi level less than 0.72 eV below the conduction-band bottom its energy is below zero, so it would form until it had pushed the Fermi level back.", "The level (0/−1) is probably shallow, since nearly all of its depth is the correction for the cell's size. The charge −1 is stable by only 0.10 eV, which is within this method's error, so it may not be stable at all. This Zn has no valence electron left to give once the defect's charge is −2, so at 0 the further holes are on the host's atoms. Only the nearest neighbours are listed, so longer bonds may be left out."], "on_the_method": {"known_error": "This sort of defect wasn't checked systematically, but donors' levels deeper than 0.1 eV were 0.4 eV from measured ones on average, and anion vacancies' 0.6 eV; formation energies were 0.5 eV off for Schottky and Frenkel pairs, nearly all in halides, and a like calculation of neutral oxygen vacancies was 0.8 eV off."}}, "run_times": {"this_property": ["Our DFT code, r²SCAN single point, 2 runs (8 atoms): 7 s (75 k-points) and 12 s (200 k-points) on 4 vCPUs (AMD EPYC).", "Our DFT code, r²SCAN single point with band energies, 2 runs (8 atoms, 5×5×5 k-mesh): 12 s (bands at 24 k-points) and 17 s (bands at 70 k-points) on 4 vCPUs (AMD EPYC).", "Our DFT code, HSE06 single point with band energies (8 atoms, 75 k-points, bands at 5 k-points): 73 s on 16 vCPUs (Intel Xeon).", "Our DFT code, r²SCAN single point with band energies (8 atoms, 5×5×5 k-mesh, bands at 4 k-points): 13 s on 4 vCPUs (Intel Xeon).", "Our DFT code, r²SCAN DFPT Γ-point phonons, permittivity and Born charges with their ground state (8 atoms, 5×5×5 k-mesh, 9×9×9 k-mesh for the density and further k-points of its own for the field's response): 2.8 min on 16 vCPUs (Intel Xeon).", "pydefect, finite-size charge corrections, 9 runs: 2 to 3 s each on 4 vCPUs (AMD EPYC), summing to 21 s.", "Its runs, timed or not, include those on the perfect crystal, and any on an element, but not those behind its hull of competing phases."]}}